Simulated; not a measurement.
{"formula": "ZnIn2SnSb4", "space_group": "I-42m", "property": "surface energy and band edges", "of": {"face": "(0 0 1)", "terminations": ["ZnSn, with 2 Sb at 1.54 Å beneath it as cut", "2 Sb, with 2 In at 1.67 Å beneath it as cut"]}, "method": {"name": "r²SCAN+rVV10 on a slab", "program": "dft"}, "notes": ["The cut breaks 4.9 Sn–Sb (2.83 Å) and 4.9 Zn–Sb (2.64 Å) bonds per nm², for the two new faces together.", "The slab's two sides differ, so its energy and stress are their means, and any pair of numbers is in the order of the terminations.", "The slab is bare and stoichiometric. A learned potential (PET-OMat) chose its cut.", "The values leave out spin–orbit coupling.", "The remaining notes are on the crystal's structure and ground state.", "With spin–orbit coupling a gap in r²SCAN+rVV10 is usually too narrow, so it needn't be nearer the real one than the gap without."], "caution": "Some of these results are doubtful; see the notes after them.", "structure": {"cell": {"a": 6.397, "c": 12.844}, "sites": [["Zn", "2a", 0, 0, 0], ["In", "4d", 0, 0.5, 0.25], ["Sn", "2b", 0, 0, 0.5], ["Sb", "8i", 0.2374, 0.2374, 0.12]], "relaxed_in": "r²SCAN+rVV10", "starting_structure": "a calculated one, made by putting other elements into a structure from the Materials Project or the Crystallography Open Database and relaxing it with the learned potential PET-OMat", "slab": {"atoms": 24, "thickness_A": 19.3, "surface_cell": {"a": 6.4, "b": 6.4, "gamma": 90.0}}}, "values": {"mean_surface_energy_J_per_m2": null, "ionisation_energy_eV": null, "electron_affinity_eV": null}, "ground_state": {"method": "r²SCAN+rVV10", "program": "dft", "energy_above_hull_meV_per_atom": 5, "magnetic_order": "none"}, "notes_on_the_results": {"notes": ["As cut, the slab seems to have an electric field inside, from a polar cut or from charge that passes between its sides, and it wasn't relaxed. Another termination of this face needn't have one. Such a field tilts a slab's levels, and makes its energy depend on its thickness. So its figures are unreliable, and none is given as a value.", "The remaining notes are on the crystal's structure and ground state.", "In r²SCAN+rVV10, a gap as narrow as this crystal's is often half the real one, or less."], "on_the_method": {"known_error": "None applies, since it gives no value."}}, "run_times": {"this_property": ["The learned potential PET-OMat, first guess at the structure, which DFT may not use (8 atoms): 11 s on 4 vCPUs (AMD EPYC).", "The learned potential PET-OMat, screening and relaxations of candidate slabs, 3 runs (at most 128 atoms): from 56 s (1 face) to 4.3 min (13 faces) on 16 vCPUs, summing to 6.4 min.", "r²SCAN+rVV10 single point, 23 runs: from 15 s (24 atoms, 9 k-points, cell with vacuum) to 4.0 min (48 atoms, 45 k-points, cell with vacuum) on 16 vCPUs (AMD EPYC), summing to 22 min.", "r²SCAN+rVV10 single point, 6 runs: from 16 s (8 atoms, 150 k-points) to 44 s (16 atoms, 60 k-points) on 4 vCPUs, summing to 2.6 min.", "r²SCAN+rVV10 relaxation in a fixed cell, 8 runs (cell with vacuum): from 17 s (16 atoms, 16 k-points, 5 steps) to 3.2 min (64 atoms, 8 k-points, 8 steps) on 16 vCPUs (AMD EPYC), summing to 9.9 min.", "r²SCAN+rVV10 single point with band energies, 4 runs (cell with vacuum): from 27 s (24 atoms, 25 k-points, bands at 16 k-points) to 2.9 min (64 atoms, 10 k-points, bands at 14 k-points) on 16 vCPUs (AMD EPYC), summing to 6.7 min.", "r²SCAN+rVV10 single point with band energies (8 atoms, 75 k-points, bands at 1 k-point): 10 s on 4 vCPUs (AMD EPYC).", "HSE06 single point with band energies, 2 runs (8 atoms, 75 k-points): 35 s (bands at 3 k-points) and 43 s (bands at 1 k-point) on 16 vCPUs.", "HSE06 single point, 3 runs (cell with vacuum): from 3.4 min (16 atoms, 9 k-points) to 32 min (32 atoms, 6 k-points) on 16 vCPUs (AMD EPYC), summing to 44 min.", "HSE06 single point (48 atoms, 6 k-points, cell with vacuum): 2.8 h on 32 vCPUs (AMD EPYC).", "Together these used 115 vCPU-hours.", "These runs were for 6 cuts of its faces together."]}}